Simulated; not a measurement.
{"formula": "Sc4CuGaO", "space_group": "Cmcm", "property": "orbital make-up of the electronic states", "method": {"name": "r²SCAN, with Löwdin's projections of the states", "program": "our DFT code", "known_error": "In our tests on 61 crystals, our DFT code and VASP agreed within 0.05 eV on a centre and 1 point on a share nine times in ten, but another choice of orbitals often changes a share by 10 to 60% of itself, and typically moves a centre by 0.1 eV, or by 0.3 for an early metal's d and 0.7 for a metal's p."}, "notes": ["Our DFT code projects the states on free atoms' orbitals, made orthogonal by Löwdin's method, and our own script averages over energy, so counts and shares are approximate.", "A shell's centre is the mean energy of the middle 80% of its filled states, over all its element's atoms, and its marks are the means around their 10% and 90% points. Its count includes its share of the bonds, so a formally empty shell has one too.", "What a shell has below the lowest energy that is counted, as in the 2s bands of N, O and F, is left out, so its count can be short.", "Energies are from the Fermi level, and states are counted down to −12 eV, or −17 for Ga 4s. A shell may have gaps between its marks, so its centre is a mean and needn't be a level. Weight in a distant band can pull a mark far out, and the centre too.", "Densities of states are of both spins, and are converged to about 5%, except beside narrow peaks and in dips. Those at the Fermi level are averaged over about 0.1 eV, so beside a steep edge they take in its tail.", "The rest of the states lies in shells that aren't named, such as most elements' outer s, or in no orbital, as between the atoms. Most metals' empty p shells aren't projected on, so their neighbours' counts and shares take in part of that weight.", "The d shell of Sc is wide enough to take in part of the neighbours' states, so its weight in the filled states and at the Fermi level can be too high.", "The remaining notes are on the crystal's structure and ground state.", "r²SCAN binds monovalent Cu in oxides too weakly against divalent Cu and the metal, by about 0.1 eV for each Cu atom in our test against measurement. So it makes Cu₂O unstable against CuO and Cu, though the real one is stable.", "r²SCAN puts Cu's and Ag's filled d levels too high, so such a compound's gap is typically 0.6 to 1.1 eV too narrow, and can close."], "structure": {"cell": {"a": 6.096, "b": 13.363, "c": 6.093}, "sites": [["Sc", "4c", 0, 0.0649, 0.25], ["Sc", "4c", 0, 0.4216, 0.25], ["Sc", "8d", 0.25, 0.25, 0], ["Cu", "4c", 0, 0.876, 0.25], ["Ga", "4c", 0, 0.6212, 0.25], ["O", "4c", 0, 0.2513, 0.25]], "relaxed_in": "r²SCAN", "starting_structure": "a calculated one from the Alexandria database"}, "values": {"filled_shells": {"Sc 3d": {"electrons_per_atom": 1.8, "centre_eV": -1.99, "lower_mark_eV": -6.2, "upper_mark_eV": -0.5}, "Cu 3d": {"electrons_per_atom": 9.7, "centre_eV": -3.5, "lower_mark_eV": -3.7, "upper_mark_eV": -3.3}, "Ga 4s": {"electrons_per_atom": 1.3, "centre_eV": -6.73, "lower_mark_eV": -7.6, "upper_mark_eV": -4.7}, "Ga 4p": {"electrons_per_atom": 2.9, "centre_eV": -1.9, "lower_mark_eV": -3.8, "upper_mark_eV": -0.9}, "O 2p": {"electrons_per_atom": 4.9, "centre_eV": -6.7, "lower_mark_eV": -7.5, "upper_mark_eV": -5.7}}, "states_at_the_fermi_level_per_eV_per_atom": 0.081, "mean_states_per_eV_per_atom_in_ranges_from_the_fermi_level": {"−1.5 to 0 eV": 0.57, "−0.3 to 0 eV": 0.092, "0 to 0.3 eV": 0.54, "0 to 1.5 eV": 0.88}, "shares_at_the_fermi_level_percent": {"Sc 3d": 78, "Ga 4p": 8, "Cu 3d": 1, "O 2p": 1, "the rest": 12}, "states_at_the_fermi_level_per_eV_per_atom_of_its_element": {"Sc 3d": 0.11, "Cu 3d": 0.008, "Ga 4s": 0.001, "Ga 4p": 0.043, "O 2p": 0.004}}, "ground_state": {"method": "r²SCAN", "program": "our DFT code", "energy_above_hull_meV_per_atom": 94, "magnetic_order": "none"}, "notes_on_the_results": {"notes": ["Within 1.5 eV of the Fermi level the density of states, per eV and atom and averaged over about 0.1 eV, is highest (1.58) at the upper end of that range. Within 1.5 eV of the Fermi level it is lowest (0.049) at −0.10 eV."]}, "run_times": {"this_property": ["Our DFT code, r²SCAN single point with density of states (14 atoms, 294 k-points, 1,584-point k-mesh for the density of states): 38 s on 16 vCPUs (AMD EPYC)."]}}